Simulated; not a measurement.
{"formula": "La3Nb8O24", "space_group": "C2/m", "property": "surface energy and work function", "of": {"face": "(0 0 1)", "terminations": ["La3O4, with 8 O at 1.83 Å beneath it as cut", "8 O, with 4 Nb at 0.25 Å beneath it as cut"]}, "method": {"name": "r²SCAN on a slab", "program": "dft", "known_error": "In our r²SCAN tests, work functions were 0.2 eV too low on average and up to 0.7 (37 faces of 16 crystals), and five elements' mean surface energies within 21% of measurement; compounds' are untested."}, "notes": ["The surface stress is rough: in our test on one face of a metal, it went from 0.8 to 1.9 N/m with the mesh and the thickness.", "The cut breaks 19.5 La–O (2.59 to 2.78 Å) and 6.5 Nb–O (2.09 Å) bonds per nm², for the two new faces together.", "The slab's two sides differ, so its energy and stress are their means, and any pair of numbers is in the order of the terminations.", "The slab is bare and stoichiometric. A learned potential (PET-OMat) chose its cut and starting positions, from which r²SCAN relaxed it, with its middle held. A reconstruction may have been missed, and no other thickness was tried."], "caution": "The crystal's structure or ground state is in some doubt; see the notes after the results.", "values": {"mean_surface_energy_J_per_m2": 1.18, "work_function_eV": [1.66, 4.47], "mean_tensile_surface_stress_averaged_over_directions_N_per_m": 2.6, "outer_atoms_move_out_from_slab_middle_A": [{"O": -0.03, "La": -0.24}, {"O": {"least": -0.06, "greatest": 0.14}}]}, "structure": {"cell": {"a": 15.712, "b": 7.836, "c": 8.886, "beta": 116.19}, "sites": [["La", "2a", 0, 0, 0], ["La", "4i", 0.2478, 0, -0.0004], ["Nb", "8j", 0.0581, 0.2539, 0.7392], ["Nb", "8j", 0.1882, 0.2529, 0.2607], ["O", "4f", 0.25, 0.25, 0.5], ["O", "4h", 0, 0.2662, 0.5], ["O", "4i", 0.0658, 0, 0.7561], ["O", "4i", 0.1862, 0, 0.2387], ["O", "4i", 0.315, 0, 0.7775], ["O", "4i", 0.4245, 0, 0.2172], ["O", "8j", 0.0579, 0.2398, 0.232], ["O", "8j", 0.1279, 0.2232, -0.0002], ["O", "8j", 0.1943, 0.2498, 0.7769]], "relaxed_in": "r²SCAN", "starting_structure": "a calculated one from the Materials Project", "slab": {"atoms": 70, "thickness_A": 15.9, "surface_cell": {"a": 7.84, "b": 8.78, "gamma": 116.5}}}, "ground_state": {"method": "r²SCAN", "program": "dft", "energy_above_hull_meV_per_atom": 12, "magnetic_order": "none"}, "notes_on_the_results": {"notes": ["Another cut of this face gives 1.04 J/m², as the mean of its two sides.", "The remaining notes are on the crystal's structure and ground state.", "The ground state's Fermi level lies about 0.5 eV above a gap of about 2.3 eV, with 1 electron between them for every 35 atoms. A functional without exact exchange, or a high symmetry, can spread out a carrier that the real crystal traps."]}, "run_times": {"this_property": ["The learned potential PET-OMat, first guess at the structure, which DFT may not use (35 atoms): 10 s on 4 vCPUs (AMD EPYC).", "The learned potential PET-OMat, screening and relaxations of candidate slabs, 5 runs: from 1.9 min (at most 112 atoms, 1 face) to 14 min (at most 112 atoms, 12 faces) on 16 vCPUs, summing to 27 min.", "r²SCAN relaxation in a fixed cell, 6 runs (70 atoms, cell with vacuum): from 2.8 min (20 k-points, 10 steps) to 7.6 min (25 k-points, 14 steps) on 16 vCPUs, summing to 26 min.", "r²SCAN relaxation in a fixed cell, 2 runs (70 atoms, 25 k-points, cell with vacuum): 6 s (6 steps) and 12 s (11 steps) on one H100 GPU.", "r²SCAN single point, 8 runs: from 61 s (35 atoms, 420 k-points) to 4.9 min (70 atoms, 49 k-points, cell with vacuum) on 16 vCPUs, summing to 23 min.", "r²SCAN single point, 4 runs: from 4 s (35 atoms, 441 k-points) to 8 s (70 atoms, 49 k-points, cell with vacuum) on one H100 GPU, summing to 24 s.", "Together these used 20 vCPU-hours and 43 s of an H100.", "These runs were for 8 cuts of its faces together."]}}